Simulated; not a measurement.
{"formula": "FeAlO(PO4)", "space_group": "P2_1/c", "property": "electronic permittivity and Born charges", "method": {"name": "HSE06 perturbation theory, with the ions held, on the structure from r²SCAN+U (U = 2.5 eV on Fe), in its magnetic order", "program": "dft", "known_error": "In our tests of HSE06 on 15 magnetic insulators, beside four in which it gave no value or didn't finish, the electronic permittivity was typically 6% from the measured one, and no crystal's mean error was much over 10%, except in two compounds of Eu, whose values were 20 and 51% too high."}, "notes": ["The indices and the reflectance, at normal incidence, hold well below the gap and above the vibrations, and the polarisability is by Clausius and Mossotti's relation. A single permittivity is a mean over directions, and the single index and the reflectance follow from the mean electronic permittivity. The principal indices are listed lowest first, and the birefringence is their spread.", "Tensors have x along a and y in the plane of a and b, and a Born tensor is that of the atom at its site's listed position, with a row for each direction of the field. An element's sites are numbered in the structure's order.", "The structure's stability wasn't tested in HSE06.", "The remaining notes are on the crystal's structure and ground state.", "In our tests on oxides, the gap in r²SCAN with a U missed measured ones by 0.5 eV on average, and was about as often too wide as too narrow.", "r²SCAN+U can choose the wrong magnetic order, or give one to a crystal that really has none."], "caution": "The crystal's structure or ground state is in some doubt; see the notes after the results.", "structure": {"cell": {"a": 7.137, "b": 10.545, "c": 5.499, "beta": 98.01}, "sites": [["Fe", "4e", 0.0179, 0.1445, 0.1064], ["Al", "4e", 0.3578, 0.174, 0.5533], ["P", "4e", 0.2218, 0.5975, 0.9317], ["O", "4e", 0.0878, 0.6801, 0.0596], ["O", "4e", 0.1205, 0.5492, 0.683], ["O", "4e", 0.2689, 0.2221, 0.2554], ["O", "4e", 0.2837, 0.0173, 0.5961], ["O", "4e", 0.3954, 0.6757, 0.8899]], "relaxed_in": "r²SCAN+U (U = 2.5 eV on Fe)", "starting_structure": "a calculated one from the Materials Project"}, "values": {"electronic_permittivity": 2.57, "refractive_index": 1.6, "principal_refractive_indices": [1.585, 1.611, 1.616], "birefringence": 0.03, "reflectance_below_the_gap": 0.054, "electronic_polarisability_Å3_per_formula_unit": 8.41, "electronic_permittivity_tensor": [[2.55, 0, 0.04], [0, 2.61, 0], [0.04, 0, 2.55]], "born_charges_e": [{"site": "Fe", "mean": 2.27, "tensor": [[1.95, 0.02, 0.22], [0.05, 2.45, 0.01], [0.24, 0.12, 2.4]]}, {"site": "Al", "mean": 2.81, "tensor": [[3.18, -0.15, 0.14], [-0.21, 2.75, 0.05], [0.09, 0.28, 2.51]]}, {"site": "P", "mean": 3.61, "tensor": [[3.84, 0.08, 0.1], [-0.24, 3.6, 0.1], [0.12, 0.46, 3.39]]}, {"site": "O1", "mean": -1.74, "tensor": [[-1.74, 0.5, 0.49], [0.56, -1.78, -0.2], [0.51, -0.23, -1.68]]}, {"site": "O2", "mean": -1.75, "tensor": [[-1.21, -0.16, -0.61], [-0.1, -1.71, -0.17], [-0.63, -0.22, -2.32]]}, {"site": "O3", "mean": -1.81, "tensor": [[-1.88, -0.31, -0.2], [-0.3, -1.59, 0.34], [-0.06, 0.29, -1.98]]}, {"site": "O4", "mean": -1.67, "tensor": [[-1.3, -0.35, -0.14], [-0.42, -2.41, -0.43], [-0.14, -0.4, -1.29]]}, {"site": "O5", "mean": -1.73, "tensor": [[-2.83, -0.59, -0.01], [-0.5, -1.32, 0.06], [-0.13, 0, -1.03]]}]}, "ground_state": {"method": "r²SCAN+U", "program": "dft", "energy_above_hull_meV_per_atom": 0, "magnetic_order": "antiferromagnetic", "kind_of_order_is_decided_in_this_method": false}, "notes_on_the_results": {"notes": ["The remaining notes are on the crystal's structure and ground state.", "The magnetic order is undecided, since the lowest states are too close to rank with confidence.", "The gap depends on the order: in r²SCAN+U and on the same k-points, another state, with a net moment of 4.0 μB per formula unit, has a gap that is 0.15 eV narrower."]}, "run_times": {"this_property": ["HSE06 single point (32 atoms, 6 k-points, spin-polarised): 3.7 min on 16 vCPUs (AMD EPYC).", "HSE06 DFPT permittivity and Born charges with their ground state (32 atoms, 6 k-points, spin-polarised): 16 min on 32 vCPUs (AMD EPYC).", "Together these used 9.6 vCPU-hours."]}}